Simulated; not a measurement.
{"formula": "MgBeTe2", "space_group": "P-4m2", "property": "Seebeck coefficient against doping and temperature", "of": {"carriers": "electrons"}, "method": {"name": "Boltzmann equation at a constant relaxation time, on r²SCAN's bands with spin–orbit coupling and without rVV10", "program": "The DFT code and BoltzTraP2 26.3.1", "known_error": "In our only tests with gaps over 1 eV in r²SCAN, on three oxides and TiCoSb, whose gaps reach 2.2 eV, it fell short of all 14 measured coefficients, typically by a third."}, "notes": ["BoltzTraP2 interpolated the bands from 232 k-points that symmetry leaves distinct, and misses further points near the edges by about 1 meV.", "Each mass is that of one parabolic band with as many electrons and the same conductivity or Seebeck coefficient.", "The values without an axis are for grains of all orientations side by side.", "While one sign of carrier conducts, the coefficient depends on how the relaxation time changes with energy, and not on its length. The second set of values has scattering in proportion to the density of states, which in doped crystals missed measurements by more, nearly always falling short, and sometimes had the wrong sign.", "Doping only moves the Fermi level in the static crystal's bands, which is crude at 10²¹ per cm³. Phonon drag and polarons are left out, and whether the crystal can be so doped or so heated isn't calculated.", "The remaining notes are on the crystal's structure and ground state.", "The gap in r²SCAN+rVV10 is typically 20 to 30% too narrow, by our tests.", "With spin–orbit coupling a gap in r²SCAN+rVV10 is usually too narrow, so it needn't be nearer the real one than the gap without."], "caution": "Some of these results are doubtful; see the notes after them.", "structure": {"cell": {"a": 4.203, "c": 6.247}, "sites": [["Mg", "1a", 0, 0, 0], ["Be", "1c", 0.5, 0.5, 0.5], ["Te", "2g", 0, 0.5, 0.2847]], "relaxed_in": "r²SCAN+rVV10", "starting_structure": "a calculated one from the Alexandria database"}, "values": {"net_doping_per_cm3": [1e+18, 1e+19, 1e+20, 1e+21], "seebeck_coefficient_microvolt_per_K": {"300 K": [-524, -330, -153, -41], "600 K": [-621, -423, -232, -85], "900 K": [-679, -481, -287, -125]}, "seebeck_coefficient_with_scattering_by_density_of_states_microvolt_per_K": {"300 K": [-420, -236, -111, -21], "600 K": [-555, -360, -182, -45], "900 K": [-617, -420, -230, -71]}, "seebeck_coefficient_by_axis_microvolt_per_K": {"a": {"300 K": [-513, -320, -152, -44], "600 K": [-620, -423, -234, -89], "900 K": [-683, -485, -292, -132]}, "c": {"300 K": [-546, -348, -156, -36], "600 K": [-621, -423, -228, -75], "900 K": [-671, -473, -277, -113]}}, "conductivity_over_relaxation_time_1e18_per_ohm_m_s": {"300 K": [0.052, 0.52, 4.9, 46], "600 K": [0.049, 0.49, 4.8, 46], "900 K": [0.048, 0.48, 4.8, 46]}, "conductivity_over_relaxation_time_by_axis_1e18_per_ohm_m_s": {"a": {"300 K": [0.052, 0.51, 4.6, 45], "600 K": [0.046, 0.46, 4.6, 46], "900 K": [0.046, 0.46, 4.6, 47]}, "c": {"300 K": [0.053, 0.54, 5.7, 48], "600 K": [0.054, 0.54, 5.4, 47], "900 K": [0.052, 0.52, 5.1, 46]}}, "fermi_level_above_the_conduction_band_bottom_eV": {"300 K": [-0.08, -0.02, 0.06, 0.28], "600 K": [-0.23, -0.11, 0.02, 0.27], "900 K": [-0.4, -0.22, -0.03, 0.25]}, "conductivity_mass_in_electron_masses": {"300 K": [0.54, 0.54, 0.57, 0.61], "600 K": [0.57, 0.58, 0.58, 0.61], "900 K": [0.59, 0.59, 0.59, 0.61]}, "seebeck_mass_in_electron_masses": {"300 K": [1.3, 1.3, 1.4, 1.4], "600 K": [1.3, 1.3, 1.4, 1.5], "900 K": [1.4, 1.4, 1.4, 1.6]}, "highest_power_factor_over_relaxation_time_1e10_W_per_m_K2_s": {"300 K": 12, "600 K": 33, "900 K": 73}, "doping_at_that_power_factor_per_cm3": {"300 K": 1e+20, "600 K": 1e+21, "900 K": 1e+21}, "seebeck_coefficient_at_that_power_factor_microvolt_per_K": {"300 K": -137, "600 K": -85, "900 K": -125}, "with_a_coefficient_of_at_least_100_microvolt_per_K": {"highest_power_factor_over_relaxation_time_1e10_W_per_m_K2_s": {"600 K": 32}, "doping_at_that_power_factor_per_cm3": {"600 K": 5e+20}, "seebeck_coefficient_at_that_power_factor_microvolt_per_K": {"600 K": -115}}, "gap_of_these_bands_eV": 2.34}, "ground_state": {"method": "r²SCAN+rVV10", "program": "dft", "energy_above_hull_meV_per_atom": 69, "magnetic_order": "none"}, "notes_on_the_results": {"notes": ["The bands have a gap of 2.34 eV, against a gap of 2.61 eV without spin–orbit coupling.", "Within 0.3 eV of their bottom, the conduction bands have minima at Γ (one valley), at a point near k = (0.44, 0.44, 0) (4 valleys, 0.03 eV higher) and at M (one valley, 0.06 eV higher). Here k is in the reciprocal axes of the conventional cell. Valleys with a barrier of under 15 meV between them count as one.", "The highest power factor is sought among the dopings of 10¹⁷ to 10²¹ per cm³ that give the coefficient the carriers' own sign, and leave the Fermi level within 0.5 eV of the gap. At 600 and 900 K it is still rising at one of those limits. At 600 K its coefficient is under 100 μV/K in size, so the carriers' own conduction of heat would leave a poor thermoelectric."]}, "run_times": {"this_property": ["r²SCAN single point, 2 runs (4 atoms): 8 s (96 k-points) and 12 s (384 k-points) on 4 vCPUs (AMD EPYC).", "r²SCAN single point with band energies, 2 runs (4 atoms, 96 k-points): 6 s (bands at 23 k-points) and 13 s (bands at 78 k-points) on 4 vCPUs (AMD EPYC).", "r²SCAN+SOC single point with band energies (4 atoms, 96 k-points, bands at 50 k-points): 28 s on 4 vCPUs (Intel Xeon).", "r²SCAN+SOC single point with band energies, 2 runs (4 atoms, 96 k-points): 8 s (bands at 136 k-points) and 8 s (bands at 78 k-points) on 16 vCPUs (Intel Xeon).", "BoltzTraP2, band interpolation and Boltzmann transport (4 atoms, 14 bands, 232 irreducible k-points): 6 s on 4 vCPUs (AMD EPYC).", "BoltzTraP2, band interpolation and search for valleys (4 atoms, 14 bands, 232 irreducible k-points): 5 s on 4 vCPUs (AMD EPYC).", "Together these used 9.5 vCPU-minutes."]}}